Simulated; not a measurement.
{"formula": "BaZnSi", "space_group": "Pmmm", "property": "optical response and colour of a metal", "method": {"name": "r²SCAN", "program": "dft", "known_error": "In our tests on 21 metals, its reflectance near 633 nm missed the measured one by 4 percentage points in the median, but by 19 to 28 in copper, TiN and AuAl₂, and in an earlier test by 38 in VN."}, "notes": ["The spectrum is that of independent particles, without local fields or spin–orbit coupling. The free electrons' damping isn't calculated, but taken as 0.1 eV. The transitions between bands are smeared by 0.1 eV, and their lifetimes, which would smooth peaks and dips, are left out.", "A reflectance is a flat surface's at normal incidence, and the colour is that of its mirror reflection in daylight. They and ε are means over polarisations. The film is free-standing and has that mean ε, and the sunlight is AM1.5G. The sphere is far smaller than the wavelength, and a value for a range is a mean over photon energy. The dip is the lowest clear local minimum from 390 to 750 nm, and its place is only rough.", "The lowest plasmon is taken as the first energy at which ε₁ rises through zero with an ε₂ under 2, or under 5 if that zero is sharp. The strongest peak of energy loss can lie far higher. Over 8 eV ε₁ often grazes zero, so the plasmon can be many eV wide, and another zero could have counted. Its energy hasn't been tested against measurement."], "structure": {"cell": {"a": 4.307, "b": 4.958, "c": 7.524}, "sites": [["Ba", "1a", 0, 0, 0], ["Ba", "1d", 0.5, 0, 0.5], ["Zn", "2r", 0, 0.5, 0.3257], ["Si", "2t", 0.5, 0.5, 0.1618]], "relaxed_in": "r²SCAN", "starting_structure": "a calculated one from the Alexandria database"}, "values": {"unscreened_plasma_energy_of_free_electrons_eV": 2.18, "least_unscreened_plasma_energy_over_polarisations_eV": 1.75, "polarisation_of_plasmon_and_onset": "along a", "lowest_plasmon_eV": 10.71, "interband_onset_eV": null, "reflectance_percent": {"450 nm": 40, "550 nm": 34, "633 nm": 36, "650 nm": 37}, "permittivity_at_633_nm": {"ε1": 3.5, "ε2": 9.1}, "dip_in_reflectance": {"wavelength_nm": 520, "reflectance_percent": 34}, "interband_ε2": {"0.5 eV": 30, "0.75 eV": 24, "1 eV": 17, "1.25 eV": 15, "1.5 eV": 15, "2 eV": 8.9, "3 eV": 12, "5 eV": 6.8}, "colour_CIELAB": {"L*": 66, "a*": 5, "b*": -6, "C*": 8}, "sunlight_absorbed_by_an_opaque_piece_percent": 58, "daylight_through_a_10_nm_film_percent": 43, "width_of_hyperbolic_range_eV": 0.0, "absorption_of_a_small_sphere_in_water_um2_per_um3": {"400 to 700 nm": 14, "700 to 1350 nm": 7.4}, "mean_interband_ε2_from_800_to_2500_nm": 19}, "ground_state": {"method": "r²SCAN", "program": "dft", "energy_above_hull_meV_per_atom": 43, "magnetic_order": "none"}, "notes_on_the_results": {"notes": ["The free electrons' plasma energy is 2.18 eV (2.7 along a, 1.7 along b and 2.0 along c). The plasmon is given for light polarised along a, where the crystal conducts best. That polarisation's ε₁ first rises through zero at 0.68 eV, but with an ε₂ of 28 that is too damped to count as a plasmon. The lowest zero that is sharp, or has little loss, is the plasmon at 10.71 eV.", "Up to 8 eV, the mean ε₂ of the transitions between bands has a local peak of 14 at 2.8 eV. For light polarised along a, the ε₂ of the transitions between bands is already over 1 at 0.3 eV, the lowest energy that is looked at, so no onset is given. A clear window, in which it stays under 1 just above the plasmon, is looked for only where the plasmon lies under 5 eV.", "At 633 nm, by axis, ε is −0.15 + 12i along a, 5.6 + 7.3i along b and 5.2 + 8.0i along c. Depending on the polarisation, it reflects 46% along a, 30% along b and 32% along c, a contrast of 15 points by the unrounded values.", "The absorption of a small sphere of it in water has no strong, clear peak between 0.5 and 5 eV, but rises to 75 μm² per μm³ by 5 eV. The sphere's plasmon needs ε₁ near −3.5 and a small ε₂.", "From 2.89 eV to 5.45 eV, ε₁ is negative for one polarisation and positive for another, and that is the widest of several such stretches. But to count as hyperbolic it has to be larger in size than ε₂ in both, and no such range is 0.05 eV wide. Within that stretch it comes nearest at 4.48 eV, where ε is −3.0 + 7.7i along a, 3.9 + 9.8i along b and −2.7 + 7.4i along c.", "The remaining notes are on the crystal's structure and ground state.", "The crystal lies 43 meV per atom above another structure of this formula, a measured one (COD 1527803) in space group P6_3/mmc."]}, "run_times": {"this_property": ["r²SCAN single point with independent-particle optics (6 atoms, 336 k-points, 168-point k-mesh for the optics, 82 bands, k·p interpolation between the k-points): 51 s on 4 vCPUs (Intel Xeon)."]}}